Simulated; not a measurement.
{"material": "amorphous Si₇₁Sr₁₉La₁₀ oxynitride with 63% N", "nominal_atomic_percent": {"La": 4.28, "N": 36.06, "O": 21.18, "Si": 30.36, "Sr": 8.13}, "how_its_cells_were_made": "The learned potential PET-MAD-S 1.6 cooled 6 melts of about 99 atoms (starting temperature 3700 to 4300 K) at 82 to 95 K/ps, with its pressure corrected to DFT's, to 45% of their starting temperature, and then to 300 K in a few ps. VASP, in r²SCAN+rVV10 without spin, then relaxed each glass's atoms and volume at 0 K. Springs kept the hot anions from pairing. So fast a quench leaves more disorder than a real glass has, and the composition may really crystallise or unmix.", "cell": "Number 2 of 6. One cell's values scatter about the glass's.", "atoms_in_the_cell": {"La": 4, "N": 36, "O": 20, "Si": 30, "Sr": 8}, "structure": {"method": "A learned potential's quench, last relaxed in r²SCAN+rVV10 by our DFT code.", "cubic_cell_side_angstrom": 11.011, "positions_angstrom": {"La": [[7.69, 1.68, 7.36], [6.65, 10.11, 1.03], [0.85, 6.82, 1.3], [3.46, 2.85, 5.68]], "N": [[9.13, 4.86, 7.54], [6.08, 8.62, 5.3], [10.78, 2.03, 1.61], [6.4, 4.95, 8.17], [4.91, 0.78, 0.94], [7.71, 10.95, 5.62], [8.74, 9.52, 10.26], [10.15, 9.88, 4.83], [9.89, 0.87, 8.78], [3.13, 7.85, 1.62], [2.31, 5.0, 4.22], [0.15, 6.06, 9.73], [1.16, 8.34, 3.36], [8.71, 0.76, 3.11], [0.57, 8.68, 10.65], [3.94, 2.42, 9.58], [3.7, 8.85, 6.8], [8.54, 4.37, 10.18], [7.83, 9.28, 3.26], [7.42, 4.62, 5.39], [2.25, 0.53, 1.78], [4.99, 5.23, 5.49], [4.99, 5.82, 0.93], [3.73, 7.29, 4.38], [3.75, 9.65, 3.96], [3.56, 0.55, 6.14], [3.97, 3.1, 1.33], [8.44, 3.57, 1.81], [0.11, 3.38, 9.55], [2.68, 6.16, 6.8], [1.35, 0.96, 10.29], [8.41, 1.31, 0.26], [3.83, 1.53, 3.73], [9.72, 7.75, 1.41], [10.5, 10.67, 1.07], [7.16, 6.59, 3.58]], "O": [[1.7, 8.06, 8.45], [1.03, 3.18, 5.55], [3.34, 10.87, 8.73], [7.25, 0.47, 9.17], [10.43, 5.23, 5.29], [10.66, 4.72, 0.85], [6.29, 3.09, 10.94], [1.55, 10.85, 4.67], [5.75, 2.85, 6.5], [7.76, 8.9, 7.57], [5.22, 8.42, 10.96], [1.16, 8.52, 6.0], [5.68, 4.31, 3.15], [9.19, 2.78, 5.65], [10.13, 8.23, 8.35], [10.92, 4.03, 3.23], [5.66, 8.27, 2.36], [5.7, 10.45, 7.35], [8.05, 6.87, 9.33], [1.55, 1.75, 8.03]], "Si": [[9.05, 4.39, 5.95], [10.13, 9.09, 0.46], [8.56, 8.38, 8.88], [6.67, 8.19, 3.7], [2.86, 8.3, 3.23], [8.7, 0.28, 9.85], [2.69, 1.36, 9.21], [3.64, 1.43, 2.04], [4.71, 7.51, 1.2], [4.06, 10.47, 7.28], [6.13, 4.46, 6.59], [0.86, 0.81, 0.95], [0.24, 1.81, 9.22], [10.14, 3.57, 1.88], [3.35, 5.9, 5.23], [0.73, 9.39, 4.58], [6.32, 5.39, 4.32], [7.93, 3.05, 0.25], [0.77, 4.44, 4.55], [3.22, 0.13, 4.53], [4.74, 4.47, 1.83], [8.62, 10.44, 4.21], [9.45, 0.9, 1.62], [6.85, 9.71, 6.43], [10.35, 4.65, 10.21], [4.39, 8.62, 5.21], [7.99, 5.25, 8.7], [0.35, 7.66, 9.34], [2.34, 7.8, 6.96], [4.85, 2.23, 0.0]], "Sr": [[4.33, 5.09, 9.45], [9.6, 7.45, 3.95], [0.33, 10.3, 7.47], [10.86, 1.5, 4.3], [7.83, 6.21, 1.0], [2.94, 9.74, 10.95], [0.66, 4.71, 7.58], [7.02, 2.27, 3.94]]}}, "density": {"method": "The volume that VASP's r²SCAN+rVV10 gave after the learned potential's quench.", "known_error": "It was 4% from the measured density (root mean square) in 45 oxide glasses and dense films.", "g_per_cm3": 3.64}, "thermal_conductivity": {"method": "Calculated by the harmonic theory of Allen and Feldman, in r²SCAN+rVV10 without spin, by our plane-wave PAW DFT code. That relaxed the cell's atoms again at its volume, to 0.003 eV/Å, and found its force constants by perturbation theory, at 500 eV and Γ. They were interpolated to 4×4×4 wavevectors, with the long-ranged forces of the Born charges. A mode's diffusivity sums its couplings to the others by the heat flux, and we gave that sum's delta function a Gaussian's standard deviation of 1.5 meV, which is four spacings of the lower half of the modes. The modes have Bose–Einstein statistics, and the structure is frozen at every temperature. Anharmonicity, the long free paths of sound waves, any electrons' heat and a film's interfaces are left out.", "known_error": "It usually reads low, and it failed its check on films. For about 55 bulk oxide glasses at room temperature, it gave a median 0.8 of the measured value, and 0.65 to 1.1 for eight in ten. About a quarter of those were measured as diffusivities, which we multiplied by our own heat capacities. For 19 oxide and nitride films the median was 0.8 too, but that range was 0.5 to 1.6, and it predicted the changes between one laboratory's films no better than assuming none. In–Zn and In–Ga–Zn oxides read 0.45 to 0.75, and no oxide of Hf or Zr could be checked. Other temperatures are nearly unchecked, and the cold values can be much lower still, as Si₃N₄'s was at 100 K.", "at_300_k_w_per_m_k": 0.798, "along_x_y_and_z_at_300_k_w_per_m_k": [0.938, 0.751, 0.706], "by_temperature_w_per_m_k": {"100 K": 0.357, "150 K": 0.521, "200 K": 0.642, "250 K": 0.731, "300 K": 0.798, "400 K": 0.889, "500 K": 0.944, "600 K": 0.979}}, "dielectric_response": {"method": "Perturbation theory in r²SCAN+rVV10 by our DFT code, on a shifted 2×2×2 mesh, with the ions' part from the harmonic modes at Γ. One soft mode can dominate that part in a cell.", "known_error": "These weren't themselves checked against measurements. In 356 oxide cells both constants were a median 2% above those of a method in VASP, whose static constant erred by about 25% against measured oxides. That one was 1.6 to 1.8 times too high for five of nine films with much La or Zr, and only 0.4 to 0.6 of the four highest measured constants, those of Nb₂O₅, SrTa₂O₆, LaLuO₃ and a bismuth borate.", "electronic_dielectric_constant": 3.69, "static_dielectric_constant": 12.2, "mean_born_charges_e": {"La": 3.89, "N": -2.42, "O": -2.1, "Si": 3.12, "Sr": 2.47}}, "run_times": ["r²SCAN+rVV10 relaxation, perturbation theory with a field and Allen–Feldman sums in our DFT code (98 atoms): 476 s on 16 vCPUs (Intel Xeon)."]}